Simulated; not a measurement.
{"formula": "La6CN2", "space_group": "C2/m", "property": "one free layer's structure and bands, and the energy to peel it off the crystal", "method": {"name": "r²SCAN+rVV10", "program": "dft", "known_error": "Layers with moments or a Hubbard U are all but untested against measurement, and in our tests of r²SCAN+rVV10 on others its exfoliation energies lay within the wide scatter of measurements for three crystals and 35% under the one measurement for a fourth, and of gapless layers only graphene has been compared, whose work function it put 0.3 eV too low."}, "notes": ["The layer's values leave out spin–orbit coupling.", "The free layer keeps the order of spins that it has within the crystal, and no other was tried.", "r²SCAN can give a metal moments that the real one lacks, so the layer's may be false, and so may the bands that it has with them.", "The layer was relaxed with about 14 Å of vacuum between its images, keeping its symmetry, and wasn't tested for distortions or unstable vibrations. Its cell is converged to about 0.3% by its stress, with any steps made between relaxations in fixed cells.", "The space group and the ground state are the bulk crystal's, as are the sizes of the errors in the later notes, though their warnings about the method hold for the layer too.", "The remaining notes are on the crystal's structure and ground state.", "r²SCAN+rVV10 can give a metal moments that are too large, or that the real one lacks, and can choose the wrong order."], "caution": "Some of these results are doubtful; see the notes after them.", "values": {"exfoliation_energy_meV_per_Å2": 80.4, "exfoliation_energy_meV_per_atom": 318, "layer_band_gap_eV": 0.0, "layer_states_at_fermi_level_per_eV_per_atom": 0.62, "layer_work_function_eV": 3.51, "layer_magnetic_order": "ferromagnetic", "layer_net_moment_μB_per_formula_unit": 1.01, "layer_thickness_between_outermost_nuclei_Å": 2.89, "layer_strain_when_freed_percent": {"least": -1.8, "greatest": -1.1}, "layer_spacing_in_the_crystal_Å": 6.67, "shortest_contact_between_layers_Å": 4.08}, "structure": {"free_layer": {"layer_group_in_its_standard_setting": "c2/m11", "cell": {"a": 3.65, "b": 9.657, "gamma": 100.89}, "columns": ["element", "x", "y", "height_Å"], "atoms": [["La", 0.5572, 0.1145, -1.444], ["La", 0.8863, 0.7725, -1.401], ["La", 0.2231, 0.4462, -1.397], ["La", 0.7769, 0.5538, 1.397], ["La", 0.1137, 0.2275, 1.401], ["La", 0.4428, 0.8855, 1.444], ["C", 0.0, 0.0, 0.0], ["N", 0.6671, 0.3342, -0.014], ["N", 0.3329, 0.6658, 0.014]], "relaxed_in": "r²SCAN+rVV10"}, "bulk_crystal": {"cell": {"a": 17.902, "b": 3.718, "c": 7.586, "beta": 109.71}, "sites": [["La", "4i", 0.1538, 0, 0.0904], ["La", "4i", 0.1819, 0, 0.5743], ["La", "4i", 0.4822, 0, 0.752], ["C", "2a", 0, 0, 0], ["N", "4i", 0.3303, 0, 0.6641]], "relaxed_in": "r²SCAN+rVV10", "starting_structure": "a calculated one from the Alexandria database"}}, "ground_state": {"method": "r²SCAN+rVV10", "program": "dft", "energy_above_hull_meV_per_atom": 11, "magnetic_order": "ferromagnetic", "kind_of_order_is_decided_in_this_method": false}, "notes_on_the_results": {"notes": ["Those differ slightly, which adds to the error of any difference between the runs, and can by itself fail a check.", "The shortest contact between the crystal's layers is La–La, which may be partly a chemical bond, unlike those in the van der Waals crystals of our tests."]}, "run_times": {"this_property": ["r²SCAN+rVV10 single point, 8 runs (9 atoms, 900 k-points, spin-polarised): 1.9 to 2.6 min each on 16 vCPUs (AMD EPYC), summing to 18 min.", "r²SCAN+rVV10 single point, 2 runs (9 atoms, 90 k-points, spin-polarised, cell with vacuum): 7.3 to 7.5 min each on 16 vCPUs (AMD EPYC).", "r²SCAN+rVV10 relaxation in a fixed cell, 9 runs (9 atoms, 90 k-points, spin-polarised, cell with vacuum): from 2.9 min (3 steps) to 13 min (6 steps) on 16 vCPUs (AMD EPYC), summing to 68 min.", "r²SCAN+rVV10 single point with band energies (9 atoms, 90 k-points, bands at 123 k-points, spin-polarised, cell with vacuum): 7.9 min on 16 vCPUs (AMD EPYC).", "Together these used 29 vCPU-hours."]}}